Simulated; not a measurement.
{"formula": "Ba2CaBi2", "space_group": "Cmc2_1", "property": "point defect", "of": {"defect": "La on Ba's site", "site": ["Ba", "4a", 0, 0.0361, 0]}, "method": {"name": "r²SCAN+rVV10 supercell at one k-point, searched from several starting structures in PBEsol, corrected for its size, and set against HSE06's band edges", "program": "VASP 6.6.1, with our DFT code for the band edges and the permittivity, and pydefect 0.10.1 for the correction"}, "notes": ["Charges from +1 to −1 were calculated, in a supercell of 50 atoms whose images lie 13.2 Å apart. There, at one mean-value k-point, away from Γ, VASP relaxed eleven defect structures with PBEsol, and then, with r²SCAN+rVV10, the best at each charge that the defect held. A relaxation stops, often at its first step in the second functional, once it is predicted to gain under 4 meV more in the first or 8 meV in the second, and that gain is counted. One that runs out of steps may have up to 50 meV left. The size correction (after Kumagai and Oba) uses a static permittivity of 14.4 to 15.3 by axis. Of two sites it is on the one that is lowest at a charge of +1, by 0.23 eV in PBEsol. Its other charges were started only there, and on another site its levels may differ.", "Only the nearest neighbours are listed, so longer bonds may be left out.", "The remaining notes are on the crystal's structure and ground state.", "Without spin–orbit coupling, the gap in r²SCAN+rVV10 of a compound of Pb, Bi or Po can be far wider than the real one, as it is in PbTe and Bi₂Te₃.", "With spin–orbit coupling a gap in r²SCAN+rVV10 is usually too narrow, so it needn't be nearer the real one than the gap without."], "caution": "Some of these results are doubtful; see the notes after them.", "values": {"host_band_gap_eV": 1.36, "stable_charges": [1, 0], "transition_levels": [{"charges": "+1/0", "above_valence_band_eV": 1.34, "below_conduction_band_eV": 0.02, "kind": "shallow donor"}], "formation_energy_with_fermi_level_at_valence_band_top_eV": {"+1": -0.15, "0": 1.19}, "formation_energy_with_fermi_level_in_mid_gap_eV": 0.53, "growth_for_these_energies": {"favours_the_defect": "most", "chemical_potentials_from_elements_at_0_K_eV": {"La": -1.18, "Ba": -0.83}, "in_equilibrium_with": ["solid Ba₃Bi₂ (structure by analogy)", "solid Ba₅Bi₃ from the Materials Project", "solid Ba₃LaBi₃ from our own calculations"]}}, "structure": {"cell": {"a": 5.169, "b": 19.292, "c": 8.694}, "sites": [["Ba", "4a", 0, 0.0361, 0], ["Ba", "4a", 0, 0.2018, 0.3338], ["Ca", "4a", 0, 0.404, 0.1521], ["Bi", "4a", 0, 0.1762, 0.7428], ["Bi", "4a", 0, 0.438, 0.7903]], "relaxed_in": "r²SCAN+rVV10", "starting_structure": "a calculated one from the Alexandria database"}, "ground_state": {"method": "r²SCAN+rVV10", "program": "our DFT code", "energy_above_hull_meV_per_atom": 1, "magnetic_order": "none"}, "notes_on_the_results": {"notes": ["Aligned by the mean electrostatic potential, HSE06's valence-band top lies 0.15 eV below r²SCAN+rVV10's, and its conduction-band bottom 0.11 eV above r²SCAN+rVV10's, whose gap is 1.11 eV with the supercell's settings. These values leave out spin–orbit coupling, which narrows the ground state's gap by 0.37 eV. Unless it is said below, a deep level stays put while those edges move, so its depth changes by that edge's shift.", "The level (+1/0) is shallow: no deeper state of its electron was found by a search that began in PBEsol, and a hydrogen-like model with a calculated band mass of 0.35 free-electron masses binds it by roughly 0.022 eV.", "At a charge of +1, it has 5 Bi at 3.28 to 3.49 Å and 4 Ca at 3.83 to 4.16 Å, where Ba had 5 Bi at 3.51 to 3.69 Å and 4 Ca at 3.86 to 4.14 Å.", "These energies put the crystal 1 meV per atom above its competing phases of other formulas, which is within the functional's error, so it is taken as level with them, which narrows the chemical potentials' range or fixes them.", "Where La has a partly filled d or f shell, its levels are less sure, since r²SCAN misplaces such a shell. At a charge of −1 the extra electrons spread widely from each of the search's usual starting structures that settled in PBEsol, whose conduction band lies too low. So four distorted starting structures were relaxed again at a k-point where that band lies 0.19 eV higher. None gave a settled structure with those electrons localised in the gap. A DX centre isn't ruled out.", "With the Fermi level less than 0.15 eV above the valence-band top its energy is below zero, so it would form until it had pushed the Fermi level back."], "on_the_method": {"known_error": "Twenty donors' levels were 0.15 eV from measured ones on average, but the seven deeper than 0.1 eV were 0.4 off and the worst 1.4; formation energies were 0.5 eV off for Schottky and Frenkel pairs, nearly all in halides, and a like calculation of neutral oxygen vacancies was 0.8 eV off."}}, "run_times": {"this_property": ["Our DFT code, r²SCAN single point, 2 runs (10 atoms): 14 s (24 k-points) and 33 s (120 k-points) on 4 vCPUs (AMD EPYC).", "Our DFT code, r²SCAN single point with band energies, 2 runs (10 atoms, 24 k-points): 16 s (bands at 8 k-points) and 36 s (bands at 49 k-points) on 4 vCPUs (AMD EPYC).", "Our DFT code, HSE06 single point with band energies (10 atoms, 48 k-points, bands at 1 k-point): 1.8 min on 32 vCPUs (AMD EPYC).", "Our DFT code, r²SCAN single point with band energies (10 atoms, 48 k-points, bands at 4 k-points): 19 s on 4 vCPUs (AMD EPYC).", "Our DFT code, r²SCAN DFPT Γ-point phonons, permittivity and Born charges with their ground state (10 atoms, 48 k-points, 324-point k-mesh for the density and further k-points of its own for the field's response): 2.6 min on 16 vCPUs (AMD EPYC).", "pydefect, finite-size charge corrections, 10 runs: 2 to 3 s each on 4 vCPUs (AMD EPYC), summing to 23 s.", "Its runs, timed or not, include those on the perfect crystal, and any on an element, but not those behind its hull of competing phases."]}}